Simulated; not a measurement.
{"material": "amorphous In₁₀Ge₅S₈₅", "nominal_atomic_percent": {"Ge": 5.0, "In": 10.0, "S": 85.0}, "how_its_cells_were_made": "A learned potential (a NEP) cooled 6 melts of about 100 atoms (starting temperature 1200 K) at 0.7 K/ps, under 0.3 GPa, and another, PET-MAD, annealed them. VASP, in r²SCAN+rVV10 without spin, then relaxed each glass's atoms and volume at 0 K. The melts were cooled under a load, which was chosen to bring six trial glasses near their measured densities. So fast a quench leaves more disorder than a real glass has, and the composition may really crystallise or unmix.", "cell": "Number 1 of 6. One cell's values scatter about the glass's.", "atoms_in_the_cell": {"Ge": 5, "In": 10, "S": 85}, "structure": {"method": "A learned potential's quench, last relaxed in r²SCAN+rVV10 by our DFT code.", "cubic_cell_side_angstrom": 13.768, "positions_angstrom": {"Ge": [[4.87, 10.29, 3.73], [1.72, 4.54, 13.49], [2.87, 10.34, 11.05], [0.57, 6.12, 4.56], [1.29, 5.15, 7.22]], "In": [[1.96, 4.09, 10.18], [5.58, 12.51, 11.02], [3.35, 11.83, 0.47], [7.24, 0.95, 8.22], [4.3, 13.54, 5.03], [5.06, 3.59, 7.29], [1.41, 0.99, 12.01], [6.47, 0.44, 0.95], [5.06, 2.61, 11.12], [3.59, 2.12, 1.43]], "S": [[10.9, 9.91, 1.16], [7.31, 10.25, 8.65], [5.77, 6.41, 0.79], [0.26, 3.19, 12.46], [1.71, 4.31, 5.18], [1.5, 7.53, 3.07], [0.67, 6.52, 13.6], [2.91, 9.29, 7.91], [10.19, 13.67, 11.45], [2.44, 10.99, 6.81], [8.38, 13.65, 3.95], [8.07, 9.67, 3.55], [0.69, 6.99, 11.6], [6.87, 0.81, 10.73], [0.03, 4.08, 8.67], [12.76, 11.99, 2.86], [3.43, 4.78, 12.08], [11.41, 8.25, 2.43], [2.03, 10.1, 13.07], [6.61, 8.23, 8.73], [3.51, 7.2, 3.37], [9.06, 11.96, 6.5], [10.33, 4.12, 11.85], [3.25, 5.3, 8.24], [0.02, 11.53, 1.25], [11.58, 13.7, 2.4], [11.33, 7.91, 11.41], [7.02, 4.75, 4.38], [0.3, 7.05, 6.56], [2.9, 1.74, 10.15], [5.77, 11.48, 8.63], [12.64, 6.46, 10.77], [9.61, 11.65, 11.96], [5.21, 1.15, 3.03], [7.43, 5.7, 11.9], [12.21, 1.35, 3.74], [4.29, 7.75, 0.14], [8.2, 12.69, 2.24], [9.73, 7.14, 2.31], [4.3, 7.56, 11.86], [5.06, 4.42, 4.92], [2.15, 0.3, 0.54], [7.99, 11.0, 11.11], [9.01, 2.36, 2.63], [5.76, 11.59, 5.26], [6.47, 9.74, 2.24], [12.54, 4.31, 2.26], [9.38, 2.63, 6.01], [3.12, 12.47, 10.54], [11.85, 13.7, 12.62], [12.5, 10.15, 0.04], [11.85, 9.54, 10.26], [3.1, 11.26, 2.86], [11.17, 2.94, 7.16], [13.55, 2.6, 2.8], [1.93, 0.38, 4.79], [13.44, 13.06, 11.46], [12.94, 10.8, 6.66], [13.28, 0.28, 7.08], [9.42, 6.82, 7.67], [5.74, 12.11, 13.53], [10.7, 8.38, 7.27], [10.44, 9.75, 8.79], [0.97, 10.57, 5.52], [4.24, 8.42, 4.86], [7.97, 3.21, 7.38], [4.93, 9.4, 11.12], [7.54, 7.48, 7.08], [10.76, 2.34, 9.02], [6.05, 4.15, 9.49], [2.44, 4.22, 1.78], [7.4, 3.95, 2.6], [9.24, 13.23, 8.1], [10.29, 4.29, 9.86], [13.37, 12.19, 8.05], [12.27, 5.42, 3.99], [5.5, 2.47, 13.6], [4.93, 1.01, 7.21], [8.95, 1.48, 0.89], [8.33, 3.93, 12.45], [1.36, 1.03, 6.68], [1.64, 9.26, 9.51], [7.47, 6.93, 13.57], [10.05, 12.76, 4.93], [8.55, 7.74, 3.92]]}}, "density": {"method": "The volume that VASP's r²SCAN+rVV10 gave after the learned potential's quench.", "known_error": "It was about 4% under the measured density in 32 chalcogenide glasses and films.", "g_per_cm3": 2.7}, "thermal_conductivity": {"method": "Calculated by the harmonic theory of Allen and Feldman, in r²SCAN+rVV10 without spin, by our plane-wave PAW DFT code. That relaxed the cell's atoms again at its volume, to 0.003 eV/Å, and found its force constants by perturbation theory, at 300 eV and Γ. They were interpolated to 4×4×4 wavevectors. The long-ranged forces of the Born charges are left out in this cell, where the filled and empty levels at that k-point, which may be a defect's, lie within 0.5 eV, and the levels there are smeared by 0.05 eV. A mode's diffusivity sums its couplings to the others by the heat flux, and we gave that sum's delta function a Gaussian's standard deviation of 0.64 meV, which is four spacings of the lower half of the modes. The modes have Bose–Einstein statistics, and the structure is frozen at every temperature. Anharmonicity, the long free paths of sound waves, any electrons' heat and a film's interfaces are left out.", "known_error": "It usually reads low, and it failed its check on changes. For about 35 chalcogenide glasses and films at room temperature, it gave a median of about 0.75 of the measured value, and 0.6 to 1.15 for eight in ten. Most bulk selenides read about 0.7, as did Ge₂Sb₂Te₅, the best-measured film, while one laboratory's films and two Te-rich glasses mostly read high. It followed the changes among bulk Ge–Ga–Se glasses, but among like tellurides it did worse than assuming none. Other temperatures are unchecked, and many such glasses soften or crystallise below 600 K.", "at_300_k_w_per_m_k": 0.178, "along_x_y_and_z_at_300_k_w_per_m_k": [0.186, 0.17, 0.177], "by_temperature_w_per_m_k": {"100 K": 0.155, "150 K": 0.167, "200 K": 0.173, "250 K": 0.176, "300 K": 0.178, "400 K": 0.179, "500 K": 0.18, "600 K": 0.181}}, "run_times": ["r²SCAN+rVV10 relaxation, perturbation theory and Allen–Feldman sums in our DFT code (100 atoms): 506 s on 16 vCPUs (AMD EPYC)."]}